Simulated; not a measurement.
{"formula": "AlP", "space_group": "F-43m", "property": "a first look at the mean thermal expansion and, from orthorhombic up, each axis's", "method": {"name": "quasi-harmonic phonons in a learned potential, starting from the crystal as relaxed in r²SCAN", "program": "the learned potential PET-MAD", "settings": {"potential": "PET-MAD"}, "run_in": "PET-MAD", "by_quantity": ["bulk modulus: PET-MAD, Reuss's bound at 300 K, on a structure that the potential relaxed and DFT didn't", "Grüneisen parameter, linear thermal expansion: PET-MAD, quasi-harmonic to first order, on a structure that the potential relaxed and DFT didn't, at 300 K", "heat capacity: PET-MAD, quasi-harmonic to first order, at constant pressure, on a structure that the potential relaxed and DFT didn't, at 300 K", "mean linear thermal expansion: PET-MAD, quasi-harmonic to first order, on a structure that the potential relaxed and DFT didn't"], "in_general": "The potential, not DFT, relaxes the crystal, whose phonons are calculated with it pulled and pushed. Grüneisen's relation gives the expansion, at the volume of 0 K. A potential's phonons can change erratically with strain. Which axis expands most is often wrong. The potential gives the forces and stresses. Our own scripts relax the crystal and take its compliance and force constants by finite differences, phonopy interpolates those, and the scripts sum over the modes.", "caveats": ["This first-order formula was chosen here over the full quasi-harmonic one because it matched measured expansions better, and this crystal may have been among those compared."]}, "values": {"mean_linear_thermal_expansion_at_300_K_by_a_learned_potential_in_10⁻⁶/K": 5.7, "mean_linear_thermal_expansion_from_300_to_1000_K_by_a_learned_potential_in_10⁻⁶/K": 7.0, "mean_Grüneisen_parameter_at_300_K_by_a_learned_potential": 0.82, "thermal_pressure_coefficient_at_300_K_by_a_learned_potential_in_MPa/K": 1.35, "Reuss_bulk_modulus_at_300_K_by_a_learned_potential_in_GPa": "77.8 (and 80.2 at 0 K without vibrations)", "heat_capacity_at_constant_pressure_at_300_K_by_a_learned_potential_in_J/(K·mol_of_atoms)": 20.7, "thermal_expansion_along_a_at_300_K_by_a_learned_potential_in_10⁻⁶/K": 5.7, "thermal_expansion_along_b_at_300_K_by_a_learned_potential_in_10⁻⁶/K": 5.7, "thermal_expansion_along_c_at_300_K_by_a_learned_potential_in_10⁻⁶/K": 5.7}, "structure": {"cell": {"a": 5.479}, "sites": [["Al", "4a", 0, 0, 0], ["P", "4c", 0.25, 0.25, 0.25]], "relaxed_in": "r²SCAN", "starting_structure": "a measured one from the Crystallography Open Database"}, "notes_on_the_results": {"notes": ["Thermal expansion, quasi-harmonic to first order, in the learned potential PET-MAD, which learned r²SCAN. The potential itself relaxed the crystal, to 20.53 Å³ per atom, and every value here is for that structure, which DFT didn't relax. The phonons are on a dense mesh, with the crystal pulled and pushed a little. It leaves out electrons, spins, defects, melting and other changes of phase, and any anharmonicity beyond the modes' shift with strain.", "At 300 K the mean linear coefficient is 5.7 × 10⁻⁶/K. The mean coefficient is 1.0 at 100 K, 4.1 at 200 K, 6.5 at 400 K, 6.9 at 500 K, 7.2 at 700 K, 7.4 at 1000 K and 7.5 at 1300 K, and averages 7.0 from 300 to 1000 K. The modes and the stiffness are kept as at 0 K, so a real crystal's coefficient usually rises further when hot.", "At 300 K the coefficient is the mean Grüneisen parameter, 0.82, times the heat capacity, 1.66 J/(K cm³), over three times the bulk modulus, 78.5 GPa by Reuss's bound, all at the volume that zero-point motion gives at 0 K. The first two multiply to the thermal pressure coefficient, by which the pressure rises at fixed volume: 1.35 MPa/K.", "The lowest third of the modes, at 145 cm⁻¹ on average and with 51% of their kinetic energy on Al, have a Grüneisen parameter of 0.04, and add 0.1 × 10⁻⁶/K to the mean coefficient. For the middle third (338 cm⁻¹, 52% on P) those are 1.22 and 2.8, and for the highest (426 cm⁻¹, 51% on Al) 1.40 and 2.8.", "Zero-point motion changes the static crystal's volume by +0.63%, and warming to 300 K by a further +0.24%. That takes the bulk modulus from the static crystal's 80.2 GPa to 77.8. The heat capacity at 300 K is 20.6 J/(K·mol of atoms) at constant volume, and 20.7 at constant pressure."]}, "run_times": {"this_calculation": ["The learned potential PET-MAD, relaxation (2 atoms): 11 s on 4 vCPUs (AMD EPYC).", "The learned potential PET-MAD, relaxation, and quasi-harmonic phonons in supercells (2-atom unit cell): 27 s on 4 vCPUs (Intel Xeon).", "Together these used 2.5 vCPU-minutes."]}}